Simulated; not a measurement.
{"material": "amorphous SiO₂/largely crystalline HfO₂ with an oxide layer of 50% Be and 50% Ti", "family": "dipole layers between amorphous silica and largely crystalline hafnia", "design": {"dopant": "Ti", "codopant": "Be", "share": 50}, "added_cations_1e14_per_cm2": {"Be": 3.63, "Ti": 3.63}, "method": "Learned potentials made this structure. NEP89 quenched the two films, and PET-MAD relaxed them, and then, with every mass set to 25 u, melted the middle of the stack at 5000 K, held it at 3200 K for 4.5 ps, cooled it to 1400 K in 9 ps and then to 100 K, and relaxed it. r²SCAN at 500 eV (PAW, Γ point, dipole correction) then relaxed it for up to 12 steps, towards 0.12 eV/Å. Atoms tagged 0 stayed where the potentials put them, and those tagged 2 moved as one body. The undoped stacks' and crystalline oxides' values were calculated beforehand in the DFT code, with the same PAW files. A threshold shift is the vacuum step of a blank, which is the same stack with a layer of HfO₂, less this stack's.", "check_against_measurements": "This method missed its check: for six elements, differences between mean shifts were 0.32 V off, where 0.25 was allowed and predicting no change gives 0.44. That supports a large change's direction, and not its size. The other quantities are unchecked. No measured shift was compared for Be. Measured with Ti alone, in other stacks: about +0.25 V for 1 nm of its oxide (Maeng et al., Applied Physics Letters 96, 082905, 2010).", "limits": "There is no silicon channel, gate metal or fixed charge, and the layer was put at the interface by hand. The potentials have no explicit long-range electrostatics. PET-MAD's energies favour large dipoles more than r²SCAN's do, so it probably exaggerates differences between layers. The slab's free faces can set its gap. The melt's height is fixed by an assumed volume for each oxide, which the added thickness mostly repeats.", "note": "This is one small glass. Its step scatters from glass to glass by 0.6 to 1.2 V, depending on the layer, so only the mean of many is a prediction. A state's shares are as the DFT code divides it among the atoms, and another division would give other shares.", "zero_of_the_shifts": "The blank only adds HfO₂ to HfO₂, which should shift nothing, yet its vacuum step lies 0.26 ± 0.05 V from that of the stack with no layer, for an unknown cause. So the zero of these shifts is unsure by about that much, and those from the blank were mostly more negative than the measured ones.", "threshold_shift_of_all_cells_V": {"mean": 0.081, "standard_error": 0.068, "cells": 128, "mean_from_the_stack_with_no_layer": 0.345}, "r2SCAN": {"vacuum_step_hafnia_less_silica_eV": -0.201, "slab_gap_eV": 2.491, "highest_filled_state_shares": {"O": 0.95, "Si": 0.0, "Hf": 0.05, "Ti": 0.0, "Be": 0.0}, "lowest_empty_state_shares": {"O": 0.18, "Si": 0.01, "Hf": 0.01, "Ti": 0.8, "Be": 0.01}, "threshold_shift_V": -1.392, "largest_force_left_eV_per_angstrom": 0.079, "dopants": {"Be": {"effective_coordination_number": 3.56, "oxygen_bond_angstrom": 1.619, "share_of_its_oxygens_on_Si": 0.38, "share_of_its_oxygens_on_Hf": 0.77}, "Ti": {"effective_coordination_number": 4.35, "oxygen_bond_angstrom": 1.88, "share_of_its_oxygens_on_Si": 0.13, "share_of_its_oxygens_on_Hf": 0.8}}, "Si_O_Si_bridges": 42, "oxygens_on_one_Si": 11, "O_O_bonds": 0}, "structure_from_the_learned_potentials": {"cell_angstrom": [10.5, 10.5, 28.0], "elements": "O O O Si O Si O Si O O O Si Si O Si O Si O O Si O O O Si Si O O O Si Si O Si O Si O Si O Si O Si O O Si O Si O O O O Si O O O O O O O O O O Si O Si O Si O O O O O Si O O O O O Hf O Hf Hf Hf Hf O O O O Hf O O Hf O O Hf O O Hf O O Hf O O O Hf O O O O Hf O Hf Hf O O O Hf O Hf O Hf O Hf O O Hf O O O O O O O O O O Hf Hf O Hf O Hf O O Hf O O O Ti O O O O Ti O O Be Be Ti Be O Ti O O Be O", "tags": "00010110010111000001011011011100011010101001101101001010110000110101000111112111221121212222221222112111212122122211121211122221211211212212211211111111111111111111", "positions_angstrom": [[5.747, 2.725, 7.532], [1.735, 3.892, 5.563], [0.318, 4.396, 7.71], [6.418, 2.919, 8.974], [6.294, 5.914, 7.392], [4.971, 4.053, 11.456], [1.373, 3.745, 10.006], [0.259, 4.372, 6.082], [9.318, 0.576, 5.302], [8.014, 5.471, 12.044], [5.131, 6.697, 5.296], [9.757, 9.031, 11.201], [0.595, 4.952, 9.23], [3.386, 4.012, 11.576], [8.843, 1.992, 5.962], [10.344, 5.91, 5.679], [7.461, 5.685, 8.494], [9.013, 8.357, 5.942], [1.593, 8.544, 7.666], [6.422, 9.245, 11.189], [6.5, 4.325, 5.341], [5.554, 9.043, 9.84], [10.047, 10.131, 12.303], [5.953, 2.95, 5.943], [1.52, 8.015, 9.19], [6.663, 7.85, 11.952], [3.918, 0.04, 8.528], [9.822, 5.3, 10.201], [9.579, 5.909, 11.711], [4.212, 8.959, 8.907], [9.634, 3.344, 5.472], [9.035, 6.769, 6.144], [1.346, 0.962, 8.334], [2.041, 3.135, 11.36], [5.733, 3.331, 12.67], [6.416, 5.857, 5.763], [0.339, 8.826, 10.009], [2.049, 9.017, 6.183], [7.113, 1.563, 9.566], [10.226, 0.905, 8.365], [7.169, 6.554, 9.799], [4.352, 7.884, 7.635], [3.193, 3.701, 6.291], [1.37, 6.399, 9.179], [6.816, 6.348, 11.363], [0.735, 9.336, 5.326], [2.971, 8.41, 9.818], [5.404, 5.616, 11.502], [9.304, 1.963, 7.531], [8.26, 1.034, 10.548], [8.743, 6.346, 7.716], [9.842, 10.011, 7.638], [0.143, 5.517, 12.79], [4.4, 3.028, 5.378], [8.044, 9.8, 10.717], [3.531, 5.275, 6.772], [5.312, 3.388, 10.023], [1.252, 3.235, 12.769], [7.236, 1.981, 5.627], [2.794, 10.474, 6.29], [9.833, 9.723, 6.038], [7.792, 6.409, 5.188], [6.654, 10.21, 16.951], [7.978, 0.721, 16.947], [3.943, 6.858, 6.398], [9.725, 1.04, 9.888], [7.516, 4.09, 8.811], [9.406, 7.551, 11.664], [2.828, 7.73, 5.585], [3.059, 2.506, 7.414], [2.815, 0.906, 7.643], [5.919, 10.349, 12.233], [5.833, 10.015, 15.56], [2.147, 2.769, 19.198], [2.291, 1.512, 11.484], [9.121, 5.61, 18.099], [0.373, 5.53, 22.381], [1.476, 9.722, 15.878], [8.454, 4.912, 16.221], [0.514, 1.678, 18.657], [2.124, 8.195, 21.277], [7.372, 5.531, 22.381], [1.3, 4.185, 15.151], [7.226, 8.839, 17.499], [7.373, 6.783, 20.798], [2.415, 0.307, 18.484], [9.122, 8.194, 21.28], [5.559, 2.834, 19.201], [7.37, 4.059, 20.994], [5.619, 2.944, 21.284], [0.371, 9.31, 20.994], [9.12, 4.383, 22.809], [7.373, 0.279, 22.387], [7.37, 1.533, 20.806], [0.453, 7.764, 17.18], [0.372, 0.278, 22.388], [5.627, 9.632, 22.809], [2.122, 4.381, 22.811], [5.122, 0.425, 13.995], [10.46, 10.377, 17.872], [7.375, 9.312, 20.99], [5.53, 7.599, 19.12], [5.499, 5.945, 15.387], [3.329, 8.381, 17.034], [5.617, 1.575, 22.76], [9.299, 3.534, 14.852], [2.12, 6.823, 22.749], [0.266, 6.535, 18.719], [5.622, 6.826, 22.751], [3.871, 5.531, 22.38], [3.922, 1.702, 18.618], [3.868, 4.058, 20.991], [9.12, 9.63, 22.812], [9.124, 1.573, 22.76], [7.641, 2.904, 13.842], [9.212, 7.922, 19.234], [7.473, 7.2, 18.519], [2.119, 1.571, 22.762], [3.684, 6.995, 18.512], [5.619, 4.385, 22.806], [9.904, 0.394, 15.868], [3.699, 2.022, 13.874], [8.587, 1.085, 14.332], [2.12, 2.941, 21.286], [0.372, 6.782, 20.796], [3.872, 6.784, 20.796], [2.124, 9.629, 22.807], [9.502, 9.138, 15.073], [9.124, 6.824, 22.753], [0.176, 2.286, 16.785], [1.829, 7.416, 14.588], [0.372, 1.531, 20.804], [2.002, 8.015, 19.177], [2.016, 5.55, 18.064], [9.12, 2.943, 21.285], [2.837, 4.384, 16.447], [3.869, 1.532, 20.804], [5.625, 8.195, 21.277], [6.03, 2.119, 14.704], [3.874, 0.278, 22.387], [3.876, 9.311, 20.993], [9.2, 2.51, 19.173], [7.328, 2.1, 18.454], [0.372, 4.058, 20.994], [4.252, 4.434, 14.866], [9.625, 6.315, 15.335], [2.139, 1.266, 13.356], [4.33, 5.751, 17.039], [4.608, 7.564, 14.671], [0.71, 1.425, 14.49], [3.53, 2.674, 16.958], [1.605, 9.363, 17.656], [8.334, 1.728, 11.998], [5.71, 0.588, 17.994], [4.828, 3.156, 14.119], [0.259, 2.955, 15.351], [3.095, 8.526, 15.107], [0.863, 4.471, 13.637], [6.969, 6.282, 16.751], [0.109, 7.75, 15.363], [7.442, 3.47, 17.159], [3.237, 10.082, 13.882], [9.176, 0.708, 12.992], [7.029, 4.758, 14.652]]}, "structure_after_r2SCAN": {"cell_angstrom": [10.5, 10.5, 28.0], "elements": "O O O Si O Si O Si O O O Si Si O Si O Si O O Si O O O Si Si O O O Si Si O Si O Si O Si O Si O Si O O Si O Si O O O O Si O O O O O O O O O O Si O Si O Si O O O O O Si O O O O O Hf O Hf Hf Hf Hf O O O O Hf O O Hf O O Hf O O Hf O O Hf O O O Hf O O O O Hf O Hf Hf O O O Hf O Hf O Hf O Hf O O Hf O O O O O O O O O O Hf Hf O Hf O Hf O O Hf O O O Ti O O O O Ti O O Be Be Ti Be O Ti O O Be O", "tags": "00010110010111000001011011011100011010101001101101001010110000110101000111112111221121212222221222112111212122122211121211122221211211212212211211111111111111111111", "positions_angstrom": [[5.747, 2.725, 7.532], [1.735, 3.892, 5.563], [0.318, 4.396, 7.71], [6.424, 2.911, 8.978], [6.294, 5.914, 7.392], [4.822, 3.914, 11.407], [1.226, 3.671, 9.947], [0.259, 4.372, 6.082], [9.318, 0.576, 5.302], [7.923, 5.419, 11.992], [5.131, 6.697, 5.296], [9.749, 8.954, 11.207], [0.548, 4.952, 9.223], [3.231, 3.866, 11.467], [8.843, 1.992, 5.962], [10.344, 5.91, 5.679], [7.461, 5.685, 8.494], [9.013, 8.357, 5.942], [1.593, 8.544, 7.666], [6.388, 9.174, 11.16], [6.5, 4.325, 5.341], [5.58, 9.004, 9.77], [10.149, 10.098, 12.22], [5.953, 2.95, 5.943], [1.517, 7.979, 9.184], [6.551, 7.769, 11.925], [3.918, 0.04, 8.528], [9.746, 5.351, 10.126], [9.48, 5.838, 11.681], [4.206, 8.956, 8.899], [9.634, 3.344, 5.472], [9.035, 6.769, 6.144], [1.346, 0.962, 8.334], [1.902, 2.969, 11.243], [5.449, 2.987, 12.549], [6.416, 5.857, 5.763], [0.286, 8.722, 9.977], [2.049, 9.017, 6.183], [7.108, 1.558, 9.593], [10.226, 0.905, 8.365], [7.048, 6.504, 9.797], [4.352, 7.884, 7.635], [3.193, 3.701, 6.291], [1.396, 6.359, 9.168], [6.692, 6.256, 11.361], [0.735, 9.336, 5.326], [2.962, 8.405, 9.812], [5.315, 5.461, 11.582], [9.304, 1.963, 7.531], [8.257, 1.0, 10.579], [8.743, 6.346, 7.716], [9.842, 10.011, 7.638], [0.026, 5.303, 12.708], [4.4, 3.028, 5.378], [8.018, 9.754, 10.767], [3.531, 5.275, 6.772], [5.254, 3.394, 9.943], [1.047, 2.974, 12.604], [7.236, 1.981, 5.627], [2.794, 10.474, 6.29], [9.833, 9.723, 6.038], [7.792, 6.409, 5.188], [6.166, 9.758, 16.772], [7.502, 0.244, 16.758], [3.943, 6.858, 6.398], [9.703, 0.99, 9.876], [7.516, 4.09, 8.811], [9.39, 7.496, 11.732], [2.828, 7.73, 5.585], [3.059, 2.506, 7.414], [2.815, 0.906, 7.643], [5.756, 10.251, 12.148], [5.33, 9.589, 15.384], [1.678, 2.327, 18.96], [2.119, 1.336, 11.243], [8.72, 5.149, 17.888], [-0.1, 5.074, 22.158], [1.033, 9.416, 15.658], [8.021, 4.511, 16.051], [0.053, 1.221, 18.454], [1.651, 7.738, 21.054], [6.898, 5.074, 22.158], [0.9, 3.773, 15.018], [6.741, 8.376, 17.276], [6.9, 6.326, 20.575], [1.955, -0.134, 18.276], [8.649, 7.737, 21.057], [5.097, 2.404, 18.968], [6.897, 3.602, 20.771], [5.146, 2.487, 21.061], [-0.102, 8.853, 20.771], [8.647, 3.926, 22.586], [6.9, -0.178, 22.164], [6.897, 1.076, 20.583], [0.013, 7.339, 16.918], [-0.101, -0.179, 22.165], [5.154, 9.175, 22.586], [1.649, 3.924, 22.588], [4.706, 0.07, 13.836], [9.984, 9.913, 17.696], [6.902, 8.855, 20.767], [5.058, 7.18, 18.905], [5.073, 5.547, 15.193], [2.849, 7.958, 16.789], [5.144, 1.118, 22.537], [8.907, 3.171, 14.69], [1.647, 6.366, 22.526], [-0.175, 6.134, 18.496], [5.149, 6.369, 22.528], [3.398, 5.074, 22.157], [3.466, 1.256, 18.418], [3.395, 3.601, 20.768], [8.647, 9.173, 22.589], [8.65, 1.116, 22.537], [7.256, 2.478, 13.759], [8.754, 7.479, 19.0], [6.998, 6.767, 18.332], [1.646, 1.114, 22.539], [3.219, 6.582, 18.294], [5.146, 3.928, 22.583], [9.43, -0.067, 15.714], [3.287, 1.654, 13.67], [8.21, 0.683, 14.194], [1.647, 2.484, 21.063], [-0.102, 6.326, 20.573], [3.399, 6.327, 20.573], [1.651, 9.172, 22.584], [9.078, 8.713, 14.816], [8.651, 6.367, 22.53], [-0.236, 1.772, 16.532], [1.406, 7.062, 14.368], [-0.101, 1.074, 20.581], [1.529, 7.594, 18.947], [1.587, 5.136, 17.866], [8.647, 2.486, 21.062], [2.445, 3.951, 16.291], [3.396, 1.075, 20.581], [5.152, 7.738, 21.054], [5.574, 1.716, 14.58], [3.401, -0.179, 22.164], [3.403, 8.854, 20.77], [8.736, 2.056, 18.939], [6.865, 1.661, 18.234], [-0.101, 3.601, 20.771], [3.828, 4.036, 14.679], [9.128, 5.917, 15.075], [1.763, 0.905, 13.05], [3.904, 5.34, 16.845], [4.172, 7.163, 14.456], [0.158, 1.144, 14.088], [3.116, 2.219, 16.744], [1.153, 8.952, 17.419], [8.364, 1.731, 11.993], [5.231, 0.122, 17.818], [4.444, 2.767, 13.967], [-0.167, 2.546, 15.145], [2.676, 8.155, 14.874], [0.61, 4.154, 13.516], [6.513, 5.827, 16.6], [-0.346, 7.312, 15.107], [7.022, 2.993, 16.898], [2.809, 9.731, 13.607], [9.378, 0.73, 13.113], [6.607, 4.377, 14.473]]}, "run_times": ["melt and quench of 2 cells with the learned potential PET-MAD, 64 runs (164 atoms): 2,217 to 6,527 s each on 4 vCPUs (AMD EPYC, Intel Xeon).", "r²SCAN relaxation, 128 runs (164 atoms): 104 to 839 s each on 16 vCPUs (AMD EPYC, Intel Xeon).", "HSE06 single point, 4 runs (164 atoms): 380 to 562 s each on 16 vCPUs (AMD EPYC)."]}